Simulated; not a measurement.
{"formula": "Cd4SeS3", "space_group": "Pmn2_1", "property": "self-trapping of a carrier as a small polaron", "of": {"carrier": "hole"}, "method": {"name": "r²SCAN+rVV10 supercell at one k-point, searched from several distortions in PBEsol, with the carrier's self-interaction avoided by taking its energy from an orbital of the distorted, neutral cell and its forces from a run with a twentieth of it", "program": "VASP 6.6.1, with our DFT code for the permittivities", "known_error": "In 34 cases in oxides and halides, of which only three were free holes, it agreed with measurement on whether a carrier traps itself."}, "notes": ["Only a few of the crystal's bonds and sites were distorted, so a trap elsewhere isn't ruled out.", "The remaining notes are on the crystal's structure and ground state.", "The gap in r²SCAN+rVV10 is typically 20 to 30% too narrow, by our tests."], "values": {"trapping_energy_eV": 0.0}, "structure": {"cell": {"a": 8.371, "b": 7.25, "c": 6.812}, "sites": [["Cd", "2a", 0, 0.163, 0], ["Cd", "2a", 0, 0.8217, 0.4838], ["Cd", "4b", 0.2439, 0.6624, 0.9828], ["Se", "2a", 0, 0.1649, 0.6116], ["S", "2a", 0, 0.8295, 0.1113], ["S", "4b", 0.2491, 0.3342, 0.1104]], "relaxed_in": "r²SCAN+rVV10", "starting_structure": "a calculated one from the Alexandria database"}, "ground_state": {"method": "r²SCAN+rVV10", "program": "our DFT code", "energy_above_hull_meV_per_atom": 2, "magnetic_order": "none"}, "notes_on_the_results": {"notes": ["The supercell has 48 atoms, and its images lie 9.9 Å apart. In that cell, at one mean-value k-point, away from Γ, VASP relaxed four starting distortions with PBEsol, in which none bound the hole, and then the likeliest of them with r²SCAN+rVV10. In r²SCAN+rVV10, at that k-point, the undistorted cell's highest filled orbital is 54% on S, 26% on Se and 20% on Cd, counting only what lies within spheres about the atoms.", "No self-trapped hole was found. From the likeliest starting structure it spread too far to count as localised in both functionals, even when the forces that it exerts on the atoms were artificially increased. So the trapping energy is given as 0. A large polaron, wider than the cell, isn't ruled out.", "A starting distortion around a single atom was calculated for S, Se and Cd. A lower state may have been missed, since the starting structures covered one of the three sites of Cd. The valence-band top is mixed with Cd's 4d levels, which r²SCAN+rVV10 puts too high. That favours a free hole, so a hole that would trap itself may have been missed."]}, "run_times": {"this_property": ["Our DFT code, r²SCAN single point, 2 runs (16 atoms): 15 s (24 k-points) and 40 s (96 k-points) on 4 vCPUs (AMD EPYC).", "Our DFT code, r²SCAN single point with band energies (16 atoms, 24 k-points, bands at 72 k-points): 18 s on 16 vCPUs (AMD EPYC).", "Our DFT code, r²SCAN single point with band energies (16 atoms, 24 k-points, bands at 5 k-points): 21 s on 4 vCPUs (AMD EPYC).", "Our DFT code, r²SCAN DFPT Γ-point phonons, permittivity and Born charges with their ground state (16 atoms, 36 k-points, 100-point k-mesh for the density and further k-points of its own for the field's response): 7.2 min on 4 vCPUs (Intel Xeon 6975P-C).", "pydefect, finite-size charge corrections: 3 s on 4 vCPUs (AMD EPYC)."]}}